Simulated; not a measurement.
{"formula": "Rb2CeAg2Te4", "space_group": "C2/m", "property": "relaxed structure and formation energy", "method": {"name": "r²SCAN+rVV10", "program": "dft", "known_error": "On compounds with a large volume per atom in our tests, it missed measured formation enthalpies by 0.06 eV per atom and volumes by 1.7% on average. Its competing phases and elements may have used any of our builds. Put on one zero, their energies agreed within 0.13 meV per atom in nine of ten, but about one magnetic run in fifty ended in another state."}, "notes": ["A learned potential took the relaxation's first steps, and DFT finished it. No distortion of lower symmetry was looked for, except any that an order of spins or orbitals brings, so the crystal may be unstable against one.", "The values with spin–orbit coupling rest on a further run, with no atom moved. All the others leave it out.", "The hull is built from a list of measured and predicted phases of these elements, in the same method. Most of those were relaxed by a learned potential and then loosely by DFT, which in a few left the potential's cell as it was.", "In our tests the cohesive energies of 22 transition metals missed by 0.4 eV per atom on average, and a compound carries its elements' errors in proportion.", "A label such as Te1 counts that element's sites, in the structure's order.", "The formation energy is relative to bcc Rb, fcc Ag, fcc Ce and trigonal Te.", "Our list of phases has no other structure of this formula, so none was compared.", "r²SCAN leaves the 4f electron of trivalent Ce at the Fermi level, which can make an insulator a metal. A partly filled 4f shell has several states in r²SCAN, and a calculation can end in one that is up to 0.1 eV per atom above the lowest.", "Its two gaps alone don't show whether spin–orbit coupling has inverted the bands.", "r²SCAN+rVV10 puts Cu's and Ag's filled d levels too high, so such a compound's gap is typically 0.6 to 1.1 eV too narrow, and can close."], "caution": "Some of these results are doubtful; see the notes after them.", "values": {"formation_energy_eV_per_atom": -1.03, "energy_above_hull_meV_per_atom": 0, "cohesive_energy_eV_per_atom": 3.52, "band_gap_eV": 0.21, "gap_is_direct": false, "least_direct_gap_eV": 0.25, "density_g_per_cm3": 5.76, "volume_Å3_per_atom": 33.23, "magnetic_order": "none", "formation_energy_with_spin_orbit_eV_per_atom": -1.03, "band_gap_with_spin_orbit_eV": 0.12, "least_direct_gap_with_spin_orbit_eV": 0.21, "dimensions_of_bonding": 3, "is_polar": false, "nearest_neighbours_Å": {"Ag–Te": 2.81, "Ce–Te": 3.08, "Rb–Te": 3.62}, "neighbours": {"Rb": "7 Te (2 at 3.62, 3 at 3.71 and 2 at 3.80 Å)", "Ag": "4 Te (1 at 2.81, 2 at 2.84 and 1 at 2.89 Å) and 2 Ag at 3.10 Å [AgTe₄ tetrahedron, angles 105 to 114°]", "Ce": "6 Te (2 at 3.08 and 4 at 3.11 Å) [CeTe₆ octahedron, angles 86 to 94°]", "Te1": "3 Ag (2 at 2.84 and 1 at 2.89 Å), 1 Ce at 3.08 Å and 3 Rb (2 at 3.62 and 1 at 3.71 Å)", "Te2": "1 Ag at 2.81 Å, 2 Ce at 3.11 Å and 4 Rb (2 at 3.71 and 2 at 3.80 Å)"}, "shortest_distances_of_other_pairs_Å": {"Ag–Ce": 3.78, "Rb–Ag": 3.97}, "lowest_mixture_of_other_formulas": [{"formula": "RbAg3Te2", "space_group": "C2/m", "share_of_atoms": 0.444, "formation_energy_eV_per_atom": -0.451, "structure_is_from": "the Materials Project"}, {"formula": "RbCeTe2", "space_group": "R-3m", "share_of_atoms": 0.415, "formation_energy_eV_per_atom": -1.664, "structure_is_from": "the Materials Project"}, {"formula": "Rb2Te3", "space_group": "Pnma", "share_of_atoms": 0.111, "formation_energy_eV_per_atom": -0.872, "structure_is_from": "the Materials Project"}, {"formula": "CeTe3", "space_group": "Cmcm", "share_of_atoms": 0.03, "formation_energy_eV_per_atom": -1.173, "structure_is_from": "the Materials Project"}], "energy_above_that_mixture_meV_per_atom": -8}, "structure": {"cell": {"a": 16.332, "b": 4.52, "c": 8.595, "beta": 109.48}, "sites": [["Rb", "4i", 0.1341, 0, 0.5713], ["Ag", "4i", 0.317, 0, 0.0128], ["Ce", "2a", 0, 0, 0], ["Te", "4i", 0.1965, 0, 0.1944], ["Te", "4i", 0.487, 0, 0.2401]], "relaxed_in": "r²SCAN+rVV10", "before_relaxation": {"source": "a calculated one from the Alexandria database", "space_group": "C2/m", "cell": {"a": 16.577, "b": 4.578, "c": 8.718, "beta": 109.01}, "sites": [["Rb", "4i", 0.1352, 0, 0.574], ["Ag", "4i", 0.3197, 0, 0.0146], ["Ce", "2a", 0, 0, 0], ["Te", "4i", 0.1954, 0, 0.1894], ["Te", "4i", 0.488, 0, 0.2379]]}}, "notes_on_the_results": {"notes": ["With a gap as narrow as this crystal's, r²SCAN+rVV10 can put the wrong valley lowest, as it does in Ge.", "Through its 4 Te, Ag shares edges with 2 Ag and 2 Ce, and corners with 2 Ag (Ag–Te–Ag 105°) and 1 Ce. Through its 6 Te, Ce shares edges with 4 Ag and 2 Ce, and corners with 2 Ag. That count leaves out Rb.", "The relaxed crystal is itself among the listed phases, one from Alexandria.", "No lower state came from starting with parallel or opposed spins.", "The band gap is indirect, from Γ to the zone-boundary point k = (0.5, 0.5, −0.5). The least direct gap lies at Γ. Here k is in the reciprocal axes of the conventional cell.", "Its Ce comes out tetravalent, with no moment, which is doubtful in a compound without N, O, F or Cl: in our tests Ce was trivalent in all 30 such compounds that had a gap and a measured structure, though most of their formulas ask for that. So the real crystal, if it exists, may have moments on Ce, and then a narrower gap or none, whatever the method's usual error."]}, "run_times": {"relaxation_and_ground_state": ["The learned potential PET-MAD, first guess at the structure, which DFT may not use (9 atoms): 19 s on 4 vCPUs (Intel Xeon).", "r²SCAN+rVV10 single point, 6 runs (9 atoms): from 13 s to 27 s (both of those: 80 k-points, light settings) on 4 vCPUs, summing to 2.0 min.", "r²SCAN+rVV10 single point, 7 runs (spin-polarised, light settings): from 10 s (9 atoms, 80 k-points) to 39 s (18 atoms, 40 k-points) on 16 vCPUs, summing to 2.2 min.", "r²SCAN+rVV10 relaxation (9 atoms, 80 k-points, 5 steps): 11 s on 16 vCPUs (AMD EPYC).", "r²SCAN+rVV10 single point with band energies (9 atoms, 80 k-points, bands at 141 k-points): 21 s on 16 vCPUs (Intel Xeon).", "r²SCAN+rVV10 single point with band energies (9 atoms, 80 k-points, bands at 13 k-points): 23 s on 4 vCPUs (Intel Xeon).", "r²SCAN+rVV10+SOC single point with band energies, 2 runs (9 atoms, 48 k-points): 27 s (with a search for the band edges over many further k-points) and 30 s (bands at 12 k-points) on 16 vCPUs (Intel Xeon).", "Together these used 71 vCPU-minutes."]}}